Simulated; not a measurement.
{"formula": "Mg2Pd", "space_group": "Fd-3m", "property": "orbital make-up of the electronic states", "method": {"name": "r²SCAN, with Löwdin's projections of the states", "program": "our DFT code", "known_error": "In our tests on 61 crystals, our DFT code and VASP agreed within 0.05 eV on a centre and 1 point on a share nine times in ten, but another choice of orbitals often changes a share by 10 to 60% of itself, and typically moves a centre by 0.1 eV, or by 0.3 for an early metal's d and 0.7 for a metal's p."}, "notes": ["Our DFT code projects the states on free atoms' orbitals, made orthogonal by Löwdin's method, and our own script averages over energy, so counts and shares are approximate.", "A shell's centre is the mean energy of the middle 80% of its filled states, over all its element's atoms, and its marks are the means around their 10% and 90% points. Its count includes its share of the bonds, so a formally empty shell has one too.", "Energies are from the Fermi level, and states are counted down to −12 eV. A shell may have gaps between its marks, so its centre is a mean and needn't be a level. Weight in a distant band can pull a mark far out, and the centre too.", "Densities of states are of both spins, and are converged to about 5%, except beside narrow peaks and in dips. Those at the Fermi level are averaged over about 0.1 eV, so beside a steep edge they take in its tail."], "caution": "Some of these results are doubtful; see the notes after them.", "values": {"filled_shells": {"Pd 4d": {"electrons_per_atom": 9.7, "centre_eV": -3.21, "lower_mark_eV": -4.2, "upper_mark_eV": -2.3}}, "states_at_the_fermi_level_per_eV_per_atom": 0.36, "mean_states_per_eV_per_atom_in_ranges_from_the_fermi_level": {"−1.5 to 0 eV": 0.32, "−0.3 to 0 eV": 0.38, "0 to 0.3 eV": 0.44, "0 to 1.5 eV": 0.29}, "shares_at_the_fermi_level_percent": {"Pd 4d": 12, "the rest": 88}, "states_at_the_fermi_level_per_eV_per_atom_of_its_element": {"Pd 4d": 0.13}}, "structure": {"origin_choice": 2, "cell": {"a": 12.027}, "sites": [["Mg", "16c", 0, 0, 0], ["Mg", "48f", 0.4307, 0.125, 0.125], ["Pd", "32e", 0.2164, 0.2164, 0.2164]], "relaxed_in": "r²SCAN", "starting_structure": "a calculated one from the Materials Project"}, "ground_state": {"method": "r²SCAN", "program": "our DFT code", "energy_above_hull_meV_per_atom": 0, "magnetic_order": "none"}, "notes_on_the_results": {"notes": ["Within 1.5 eV of the Fermi level the density of states, per eV and atom and averaged over about 0.1 eV, is highest (0.46) at +0.20 eV. Within 1.5 eV of the Fermi level it is lowest (0.17) at +1.45 eV.", "The rest of the states lies in shells that aren't named, such as most elements' outer s, or in no orbital, as between the atoms. At the Fermi level it is so large that the named shells are a poor description. Most metals' empty p shells aren't projected on, so their neighbours' counts and shares take in part of that weight."]}, "run_times": {"this_property": ["Our DFT code, r²SCAN single point with density of states (24 atoms, 5×5×5 k-mesh, 10×10×10 k-mesh for the density of states): 25 s on 16 vCPUs (AMD EPYC)."]}}